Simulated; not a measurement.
{"property": "adsorption energy", "adsorbate": "Ge(OEt)4", "adsorbate_name": "tetraethoxygermane", "adsorbate_formula": "C8H20GeO4", "surface": "bare Cu(111)", "series": ["Adsorption of compounds of Ge on bare Cu(111), changing the ligands", "Adsorption of the compounds M(OEt)4 on bare Cu(111), changing the central atom M", "Adsorption of Ge(OEt)4 on the metals, nitrides and oxides that meet in selective deposition, changing the surface"], "definition": "The energy of the slab with one adsorbate, less those of the relaxed clean slab and the free adsorbate, so that a negative one means binding. It has no zero-point, thermal or spin–orbit term.", "method": "Plane-wave PAW DFT, with a dipole correction and Gaussian smearing of 0.2 eV, extrapolated to none. r²SCAN+rVV10 relaxed the slabs at a cutoff of 570 eV with a shifted 2×2 mesh, and their energies are single points with a shifted 3×3 mesh. rev-vdW-DF2 and vdW-DF2 each relaxed the lowest structure and its references again, with no search of its own (so a looser form may be lower in it) and with the slab scaled to its own lattice, at 510 eV (570 for vdW-DF2). The free adsorbate is in a box, at Γ with 0.01 eV of smearing, relaxed from a conformer that the learned potential OrbMol chose. The DFT code's cutoffs are the middle of a smooth edge, and its single points have its search for lower electronic states. The slab's runs have no spin.", "slab": "The slab was cut from the bulk crystal, with 4 atomic layers. The lowest 2 are held at the bulk's places. Its pattern was then repeated in a wider cell. Its cell has 108 Cu, and one adsorbate on one side, which is 0.67 per nm².", "search": "The learned potential PET-MAD with D3 and another learned potential proposed poses from 240 starts and 48 further moves. DFT took a few steps in 13 trials, and went on to relax 6. The search was for the whole molecule, and didn't look for its reactions, whose products may lie much lower. Starts were put in contact, so a barrier may lie between the gas and a structure here.", "known_errors": "Against 16 measured energies of NH₃ and small organic molecules on Cu, Ag, Au and Pt, r²SCAN+rVV10 failed our check. It missed them by 0.22 eV on average (31% of their mean), always binding too strongly, and changes between like cases by 0.22 eV (42%). The other methods' errors in the energies were 11% in rev-vdW-DF2, 34% in vdW-DF2 and 55% in RPBE (4 cases). None of those adsorbates had Ge. Against the RPA on its own structures, on Cu, Ru, Mo and TiN, r²SCAN+rVV10 bound molecules more strongly by 0.42 eV on average (44%, in 38 cases), and atoms and radicals by 0.45 eV (12%, in 17). rev-vdW-DF2 did so by 21% and 13%. In 70 random cases, two searches that were at least as thorough as this one differed by over 0.05 eV in five (by up to 1.2 eV, or about 50%), and in a sixth only one of them found a minimum with the molecule whole. So a lower structure is missed in a few per cent or more. In 25 cases, 1.3 to 2 times the area moved the energy by 0.02 eV on average (1%), and 0.19 at most. On ten metallic faces two more held layers moved CO's and O's energies by 0.06 eV on average (2%), and by 0.13 at most.", "adsorption_energy_eV": {"r²SCAN+rVV10": -1.46, "rev-vdW-DF2": -1.13, "vdW-DF2": -0.89}, "agreement": "The 3 functionals agree on the sign. They span 0.57 eV, or 39% of r²SCAN+rVV10's value.", "lower_product_from_another_start": {"about": "So in r²SCAN+rVV10 the whole adsorbate is at best metastable. The barrier to this wasn't calculated and may be high, and other products may lie lower.", "binding": "It is split into C6H15GeO3 (bonded to the surface's Cu) and C2H5O (bonded to the surface's Cu). Within the adsorbate 1 Ge–O bond opened.", "energy_from_the_same_zero_eV": {"r²SCAN+rVV10": -2.41, "rev-vdW-DF2": -1.91, "vdW-DF2": -1.55}}, "log10_of_the_desorption_rate_per_s": {"about": "Only an estimate, which takes the binding energy for the barrier. Its prefactor of 1e16 per second is assumed, and could be off by two or three powers of ten. Each 0.1 eV of error in the energy is about another, and r²SCAN+rVV10 mostly binds too strongly, so the true rate is probably higher, and may lie outside the range. A reaction may come first.", "150 °C": {"r²SCAN+rVV10": -1, "range_over_the_functionals": [-1, 5]}, "300 °C": {"r²SCAN+rVV10": 3, "range_over_the_functionals": [3, 8]}}, "in_r²SCAN+rVV10": {"geometry": {"about": "A bond here is a distance within 0.4 Å of the sum of two covalent radii, or 0.3 Å with H.", "binding": "2 of its O are each bonded to 1 Cu of the surface.", "bonds_to_the_surface": {"adsorbate O (which had bonds to 1 C and 1 Ge) to surface Cu": {"ang": [2.25, 2.26], "bond_index_ICOBI": [0.09, 0.09]}}, "height_of_its_lowest_O_over_the_outermost_Cu_ang": 2.35, "its_most_changed_bonds_free_and_adsorbed_ang": {"C–O": [[1.433, 1.458], [1.433, 1.456], [1.433, 1.44], [1.433, 1.436]], "Ge–O": [[1.756, 1.778], [1.756, 1.778], [1.756, 1.741], [1.756, 1.742]]}, "largest_move_in_the_slab_but_for_H_ang": {"Cu": 0.11}, "shortest_distance_to_its_periodic_images_ang": 4.33}, "parts_of_the_energy_eV": {"straining_the_slab": 0.07, "straining_the_adsorbate": 0.22, "between_its_periodic_images_without_the_slab": -0.01, "joining_the_two_in_those_shapes": -1.74}, "rVV10's_term_within_the_whole_eV": -0.91, "bader_charges_e": {"net_on_the_adsorbate's_atoms": -0.09, "at_its_closest_bonds_before_and_after": {"adsorbate O (which had bonds to 1 C and 1 Ge)": [-1.19, -1.19], "surface Cu": [-0.03, 0.13]}}, "dipole_of_the_free_adsorbate_debye": 0.01, "work_function_clean_and_covered_eV": [4.94, 4.06], "d_band_centre_of_the_clean_site_from_the_fermi_level_eV": {"Cu": -2.6}, "other_relaxed_structures": [{"binding": "2 of its O are each bonded to 1 Cu of the surface.", "closest_bonds": ["adsorbate O (which had bonds to 1 C and 1 Ge) to surface Cu, 2.23 Å", "adsorbate O (which had bonds to 1 C and 1 Ge) to surface Cu, 2.25 Å"], "energy_from_the_same_zero_eV": -1.42}], "structure": {"about": "In Å, from the slab's nearest atom, with z along the outward normal.", "cell_ang": [[13.081, 0.0, 0.0], [-6.541, 11.329, 0.0], [0.0, 0.0, 30.0]], "adsorbate": ["Ge 1.20 -0.44 3.34", "C 3.34 2.70 3.40", "C 1.90 2.24 3.44", "O 1.79 0.99 4.14", "H 3.75 2.76 4.41", "H 3.96 2.01 2.82", "H 3.41 3.68 2.93", "H 1.27 2.96 3.96", "H 1.51 2.15 2.41", "C 4.55 -1.00 3.38", "C 3.46 -1.93 2.91", "O 2.37 -1.22 2.25", "H 5.37 -1.59 3.80", "H 4.18 -0.32 4.15", "H 4.94 -0.41 2.54", "H 3.84 -2.63 2.15", "H 3.05 -2.53 3.73", "C -2.30 -0.27 3.37", "C -1.24 0.69 2.90", "O -0.14 -0.01 2.25", "H -1.93 -0.92 4.16", "H -2.66 -0.88 2.53", "H -3.16 0.30 3.75", "H -1.63 1.38 2.15", "H -0.84 1.29 3.72", "C 0.00 -3.34 3.26", "C 0.40 -2.84 4.63", "O 0.76 -1.45 4.69", "H -0.84 -2.77 2.85", "H -0.31 -4.39 3.32", "H 0.82 -3.29 2.55", "H -0.43 -2.95 5.33", "H 1.24 -3.42 5.01"], "nearest_atoms_of_the_slab": ["Cu 0.00 0.00 0.00", "Cu 2.21 -1.27 0.00", "Cu -2.19 1.27 -0.14", "Cu 4.40 -2.54 -0.14", "Cu -2.19 -1.27 -0.13", "Cu 4.40 0.01 -0.12", "Cu 2.21 1.29 -0.13", "Cu 0.01 -2.54 -0.13", "Cu 0.02 2.54 -0.13", "Cu 4.38 2.52 -0.11", "Cu 2.20 -3.80 -0.13", "Cu 2.20 3.79 -0.11", "Cu 6.56 -1.26 -0.11", "Cu -4.35 0.00 -0.11", "Cu 0.01 -5.05 -0.11", "Cu -2.17 3.78 -0.11", "Cu 4.38 -5.04 -0.11", "Cu -2.17 -3.78 -0.11", "Cu 4.38 5.03 -0.10", "Cu 6.56 1.26 -0.10", "Cu -4.35 -2.52 -0.10", "Cu -4.35 2.52 -0.10", "Cu 6.57 -3.78 -0.10"]}}, "as_the_other_functionals_relaxed_it": {"rev-vdW-DF2": {"lattice_longer_by_percent": 1.3, "bond_from_its_O_to_Cu_ang": 2.29}, "vdW-DF2": {"lattice_longer_by_percent": 5.4, "binding": "Its O is near enough to the surface's Cu for a long or partial bond.", "distance_from_its_O_to_Cu_ang": 2.53}}, "orbital_levels_from_the_vacuum_eV": {"about": "An empty level within 1.2 eV of the vacuum is left out.", "r²SCAN+rVV10": {"free_adsorbate": {"highest_filled": -6.65}}}, "runs_below": "They are those on the slab with its adsorbate, and any that ran out of memory. The references' had like inputs, and are left out with their warnings. The first steps were stopped after six on purpose, which the DFT code can call a failure.", "run_times": ["run in the DFT code that needed more memory, 3 runs: 42 to 206 s each on 8 vCPUs (AMD EPYC).", "relaxations with a learned potential, and not DFT (141 atoms): 63 s on one shared H100.", "search for poses with the learned potential PET-MAD-S 1.6.0 and D3 (141 atoms): 2,741 s on 16 vCPUs (AMD EPYC).", "r²SCAN+rVV10 first steps from several poses in the DFT code, 4 runs (141 atoms): 1,701 to 3,663 s each on 8 vCPUs (AMD EPYC).", "r²SCAN+rVV10 relaxation, 6 runs (141 atoms): 292 to 4,779 s each on 8 vCPUs (AMD EPYC).", "r²SCAN+rVV10 single point, 3 runs (141 atoms): 662 to 1,417 s each on 16 vCPUs (AMD EPYC).", "rev-vdW-DF2 relaxation, 2 runs (141 atoms): 1,023 to 1,346 s each on 8 vCPUs (AMD EPYC).", "rev-vdW-DF2 single point, 2 runs (141 atoms): 110 to 112 s each on 32 vCPUs (AMD EPYC).", "vdW-DF2 relaxation, 2 runs (141 atoms): 659 to 929 s each on 16 vCPUs (AMD EPYC).", "vdW-DF2 single point, 2 runs (141 atoms): 100 to 158 s each on 32 vCPUs (AMD EPYC)."]}